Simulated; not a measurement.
{"formula": "Ca3NiSn3", "space_group": "C2/m", "property": "orbital make-up of the electronic states", "method": {"name": "r²SCAN, with Löwdin's projections of the states", "program": "our DFT code", "known_error": "In our tests on 61 crystals, our DFT code and VASP agreed within 0.05 eV on a centre and 1 point on a share nine times in ten, but another choice of orbitals often changes a share by 10 to 60% of itself, and typically moves a centre by 0.1 eV, or by 0.3 for an early metal's d and 0.7 for a metal's p."}, "notes": ["Our DFT code projects the states on free atoms' orbitals, made orthogonal by Löwdin's method, and our own script averages over energy, so counts and shares are approximate.", "A shell's centre is the mean energy of the middle 80% of its filled states, over all its element's atoms, and its marks are the means around their 10% and 90% points. Its count includes its share of the bonds, so a formally empty shell has one too.", "Energies are from the Fermi level, and states are counted down to −12 eV, or −17 for Sn 5s and Sn 5p. A shell may have gaps between its marks, so its centre is a mean and needn't be a level. Weight in a distant band can pull a mark far out, and the centre too.", "Densities of states are of both spins, and are converged to about 5%, except beside narrow peaks and in dips. Those at the Fermi level are averaged over about 0.1 eV, so beside a steep edge they take in its tail.", "The rest of the states lies in shells that aren't named, such as most elements' outer s, or in no orbital, as between the atoms. Most metals' empty p shells aren't projected on, so their neighbours' counts and shares take in part of that weight.", "The empty d shell of Ca is projected on for the shares, and not for the counts.", "The d shell of Ca is wide enough to take in part of the neighbours' states, so its weight at the Fermi level can be too high.", "These states are calculated without spin–orbit coupling, which would split Sn 5p."], "structure": {"cell": {"a": 11.223, "b": 4.613, "c": 15.069, "beta": 110.06}, "sites": [["Ca", "4i", 0.0279, 0, 0.3876], ["Ca", "4i", 0.0946, 0, 0.917], ["Ca", "4i", 0.2444, 0, 0.2363], ["Ni", "4i", 0.2547, 0, 0.601], ["Sn", "4i", 0.3465, 0, 0.4586], ["Sn", "4i", 0.3812, 0, 0.9214], ["Sn", "4i", 0.4574, 0, 0.7537]], "relaxed_in": "r²SCAN", "starting_structure": "a calculated one from the Alexandria database"}, "values": {"filled_shells": {"Ni 3d": {"electrons_per_atom": 9.0, "centre_eV": -1.54, "lower_mark_eV": -2.4, "upper_mark_eV": -0.8}, "Sn 5s": {"electrons_per_atom": 1.6, "centre_eV": -7.38, "lower_mark_eV": -9.1, "upper_mark_eV": -3.9}, "Sn 5p": {"electrons_per_atom": 3.6, "centre_eV": -2.17, "lower_mark_eV": -4.6, "upper_mark_eV": -0.6}}, "states_at_the_fermi_level_per_eV_per_atom": 0.36, "mean_states_per_eV_per_atom_in_ranges_from_the_fermi_level": {"−1.5 to 0 eV": 0.84, "−0.3 to 0 eV": 0.37, "0 to 0.3 eV": 0.38, "0 to 1.5 eV": 0.45}, "shares_at_the_fermi_level_percent": {"Sn 5p": 39, "Ca 3d": 29, "Ni 3d": 23, "Sn 5s": 2, "the rest": 7}, "states_at_the_fermi_level_per_eV_per_atom_of_its_element": {"Ca 3d": 0.24, "Ni 3d": 0.58, "Sn 5s": 0.019, "Sn 5p": 0.33}}, "ground_state": {"method": "r²SCAN", "program": "our DFT code", "energy_above_hull_meV_per_atom": 0, "magnetic_order": "none"}, "notes_on_the_results": {"notes": ["Within 1.5 eV of the Fermi level the density of states, per eV and atom and averaged over about 0.1 eV, is highest (1.66) at −1.40 eV. It stays above half of that from −2.28 to −0.83 eV, which reaches beyond those 1.5 eV. Within 1.5 eV of the Fermi level it is lowest (0.30) at +0.45 eV."]}, "run_times": {"this_property": ["Our DFT code, r²SCAN single point with density of states, 2 runs (14 atoms, 9×9×9 k-mesh, 16×16×16 k-mesh for the density of states): 4.2 to 5.0 min each on 16 vCPUs (AMD EPYC).", "Of these, the runs added for the analysis of the shells (methods run: r²SCAN) used 79 vCPU-minutes.", "Of these, the runs added for the analysis of the Fermi level (methods run: r²SCAN) used 68 vCPU-minutes.", "A calculation may also rest on runs that weren't added for it."]}}